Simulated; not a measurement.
{"formula": "AgInTeS", "space_group": "Cc", "property": "Pockels effect", "method": {"name": "r²SCAN perturbation theory for χ⁽²⁾, the Raman tensors and the Born charges, and r²SCAN+rVV10 finite displacements for the vibrations at Γ, in a clamped cell at 0 K and at low optical frequency", "program": "The DFT code, with our own scripts for combining those by Veithen, Gonze and Ghosez's formula", "known_error": "The error of these figures isn't known, since our tests against measurement counted no such run."}, "notes": ["The values leave out spin–orbit coupling.", "The remaining notes are on the crystal's structure and ground state.", "r²SCAN+rVV10 puts Cu's and Ag's filled d levels too high, so such a compound's gap is typically 0.6 to 1.1 eV too narrow, and can close."], "caution": "Some of these results are doubtful; see the notes after them.", "values": {"largest_r_pm_per_V": null, "largest_n3r_pm_per_V": null, "largest_n3r_over_the_permittivity_along_the_field_pm_per_V": null}, "structure": {"cell": {"a": 8.691, "b": 8.729, "c": 7.32, "beta": 124.99}, "sites": [["Ag", "4a", 0, 0.1568, 0], ["In", "4a", 0.0345, 0.3861, 0.5001], ["Te", "4a", 0.1433, 0.1172, 0.7469], ["S", "4a", 0.1464, 0.3856, 0.2531]], "relaxed_in": "r²SCAN+rVV10", "starting_structure": "a calculated one from the Open Quantum Materials Database"}, "ground_state": {"method": "r²SCAN+rVV10", "program": "dft", "energy_above_hull_meV_per_atom": 34, "magnetic_order": "none"}, "notes_on_the_results": {"notes": ["This run failed a check, so its figures are only in these notes, as calculated, and aren't given as values. In r²SCAN+rVV10 the least direct gap is only 0.65 eV, under our limit of 0.7 eV, below which a response of third order depends strongly on the gap, and may not be converged.", "The electrons' response keeps r²SCAN's own gap, which is about 0.7 eV on its k-mesh, though a mesh can miss the band edges. The cell is clamped, as above its acoustic resonances, so the part that a piezoelectric strain adds is left out.", "r in pm/V, with its electrons' and its ions' parts in brackets, and x along a, y along b and z normal to both: r₂₃ = −5.99 (−4.21, −1.78), r₄₂ = −5.48 (−4.07, −1.41), r₁₃ = +5.33 (+3.93, +1.41), r₅₁ = +5.31 (+3.80, +1.51), r₅₃ = +2.54 (+1.94, +0.60), r₃₃ = −1.39 (−0.87, −0.52), and the other independent entries are smaller.", "The largest coefficient for any polarisation of the light and direction of the field is 7.88 pm/V, for light polarised at θ = 55° from z and φ = 0° from x, and a field at θ = 46° from z and φ = 0° from x. The clamped permittivity along that field is 11.7.", "Of that coefficient, taken as positive, the electrons give +5.95 pm/V and the ions +1.92. The ions' largest parts come from the vibrations at 228 cm⁻¹ (+1.32 pm/V, with its kinetic energy 82% on S and 14% on Ag), 156 cm⁻¹ (−1.21 pm/V, with 52% on Te and 42% on In) and 262 cm⁻¹ (+0.95 pm/V, with 86% on S and 13% on In).", "The electrons' refractive index n at low frequency is 2.855 for light polarised at θ = 81° from z and φ = 180° from x; 2.860 along b; 2.911 at θ = 9° from z and φ = 0° from x (x lies along a, and z is normal to a and b). A field E changes the refractive index n by −n³rE/2.", "The product n³r reaches 189 pm/V, for about the same light and field as r.", "The ratio of n³r to the clamped permittivity along the field reaches 16.2 pm/V, for about the same light and field as n³r."]}, "run_times": {"this_property": ["r²SCAN DFPT Raman tensors and χ⁽²⁾ with their ground state (8 atoms, 4×4×4 k-mesh, 294-point k-mesh for the density and further k-points of its own for the field's response): 13 min on 16 vCPUs (AMD EPYC).", "r²SCAN+rVV10 finite-difference Γ-point phonons with their ground state (8 atoms, 180 k-points): 2.7 min on 16 vCPUs (AMD EPYC).", "r²SCAN DFPT permittivity and Born charges with their ground state (8 atoms, 180 k-points, further k-points of its own for the field's response): 2.2 min on 16 vCPUs (AMD EPYC).", "Together these used 4.9 vCPU-hours."]}}